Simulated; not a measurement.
{"formula": "La3Al2VO9", "space_group": "C2/m", "property": "orbital make-up of the electronic states", "method": {"name": "r²SCAN+U (U = 1 eV on V), with Löwdin's projections of the states", "program": "our DFT code", "known_error": "In our tests on eleven compounds of Cr to Ni, VASP's U, which acts on other orbitals than our DFT code's, gave the d states 1 to 9 points more of the valence edge, in one made the lowest empty state another band's, and moved the d states' centre up by up to 0.4 eV and the anion's p down by up to 0.6 in the five where those were compared, while another choice of orbitals often changes a share by 10 to 60% of itself."}, "notes": ["Our DFT code projects the states on free atoms' orbitals, made orthogonal by Löwdin's method, and our own script averages over energy, so counts and shares are approximate.", "A shell's centre is the mean energy of the middle 80% of its filled states, over all its element's atoms, and its marks are the means around their 10% and 90% points. Its count includes its share of the bonds, so a formally empty shell has one too.", "What a shell has below the lowest energy that is counted, as in the 2s bands of N, O and F, is left out, so its count can be short.", "Energies are from the valence-band top, and states are counted down to −12 eV. A shell may have gaps between its marks, so its centre is a mean and needn't be a level. Weight in a distant band can pull a mark far out, and the centre too.", "The U lowers the filled states of the shell that it acts on and raises the empty ones, so these figures depend on its size.", "The shares of the highest filled and the lowest empty state are means over any states that are degenerate with them. Those within 0.3 eV can differ, since a flatter band nearby can outweigh that state.", "The rest of the states lies in shells that aren't named, such as most elements' outer s, or in no orbital, as between the atoms. Most metals' empty p shells aren't projected on, so their neighbours' counts and shares take in part of that weight.", "The d shell of La is wide enough to take in part of the neighbours' states, so its weight in the filled states can be too high.", "The f shell of La is empty in the free atom, so its count is mixed in from other states, and its weight in the filled states depends much on the projection.", "r²SCAN puts the empty f levels of La too low, so their share of the lowest empty states can be too high.", "The remaining notes are on the crystal's structure and ground state.", "In our tests on oxides, the gap in r²SCAN with a U missed measured ones by 0.5 eV on average, and was about as often too wide as too narrow.", "r²SCAN+U can choose the wrong magnetic order, or give one to a crystal that really has none.", "With a U, an order of the d orbitals can distort a crystal far more than it really does."], "caution": "The crystal's structure or ground state is in some doubt; see the notes after the results.", "structure": {"cell": {"a": 9.41, "b": 5.389, "c": 6.648, "beta": 90.85}, "sites": [["La", "2a", 0, 0, 0], ["La", "4i", 0.3326, 0, 0.6675], ["Al", "4i", 0.3343, 0, 0.1617], ["V", "2c", 0, 0, 0.5], ["O", "2b", 0, 0.5, 0], ["O", "4e", 0.25, 0.25, 0], ["O", "4i", 0.1765, 0, 0.3308], ["O", "8j", 0.0805, 0.2552, 0.6753]], "relaxed_in": "r²SCAN+U (U = 1 eV on V)", "starting_structure": "a calculated one from the Alexandria database"}, "values": {"filled_shells": {"La 5d": {"electrons_per_atom": 1.1, "centre_eV": -4.7, "lower_mark_eV": -6.4, "upper_mark_eV": -2.9}, "La 4f": {"electrons_per_atom": 0.2, "centre_eV": -3.63, "lower_mark_eV": -5.9, "upper_mark_eV": -2.0}, "Al 3p": {"electrons_per_atom": 0.6, "centre_eV": -5.94, "lower_mark_eV": -7.2, "upper_mark_eV": -4.0}, "V 3d": {"electrons_per_atom": 3.1, "centre_eV": -2.62, "lower_mark_eV": -6.1, "upper_mark_eV": -0.1}, "O 2p": {"electrons_per_atom": 5.0, "centre_eV": -4.27, "lower_mark_eV": -6.6, "upper_mark_eV": -2.6}}, "shares_within_0.3_eV_of_the_valence_band_top_percent": {"V 3d": 73, "O 2p": 21, "La 5d": 3, "La 4f": 2, "the rest": 1}, "shares_within_0.3_eV_of_the_conduction_band_bottom_percent": {"V 3d": 76, "O 2p": 10, "La 4f": 6, "La 5d": 6, "the rest": 2}, "shares_of_the_highest_filled_state_percent": {"V 3d": 71, "O 2p": 23, "La 5d": 3, "La 4f": 2, "the rest": 1}, "shares_of_the_lowest_empty_state_percent": {"V 3d": 77, "O 2p": 8, "La 5d": 8, "La 4f": 6, "the rest": 2}}, "ground_state": {"method": "r²SCAN+U", "program": "our DFT code", "energy_above_hull_meV_per_atom": 24, "magnetic_order": "antiferromagnetic"}, "notes_on_the_results": {"notes": ["The remaining notes are on the crystal's structure and ground state.", "The crystal's relaxation began in space group P-3m1 with 15 atoms in the primitive cell, and didn't keep that symmetry.", "The electrons with a U may settle in several states, and this is the lowest that a search found in this cell."]}, "run_times": {"this_property": ["Our DFT code, r²SCAN+U single point with density of states (30 atoms, 6×6×6 k-mesh, 12×12×12 k-mesh for the density of states, spin-polarised): 4.3 min on 16 vCPUs (AMD EPYC)."]}}